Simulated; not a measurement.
{"formula": "FeAl2O4", "space_group": "P1", "property": "Bader charges", "method": {"name": "r²SCAN+U (U = 2.5 eV on Fe), with Bader's analysis of the density", "program": "our DFT code", "known_error": "In our tests on over 100 crystals, our DFT code's and VASP's mean charges of an element differed by 0.01 e in the median, and by about 0.3 e at most, in perchlorates, where our DFT code's match a calculation with all the electrons."}, "notes": ["Sites are numbered by element in the order of the structure's list, and are given only where an element's atoms differ by 0.05 e or more.", "A Bader charge is not an oxidation state: in a salt it's usually smaller, and in an alloy it also counts how the atoms share the space.", "Our own script averages the atoms' charges, and gives any maximum of the density on a bond between two like atoms of a non-metal or metalloid to those atoms.", "The remaining notes are on the crystal's structure and ground state.", "In our tests on oxides, the gap in r²SCAN with a U missed measured ones by 0.5 eV on average, and was about as often too wide as too narrow.", "r²SCAN+U can choose the wrong magnetic order, or give one to a crystal that really has none.", "With a U, an order of the d orbitals can distort a crystal far more than it really does."], "caution": "The crystal's structure or ground state is in some doubt; see the notes after the results.", "values": {"mean_charges_e": {"Fe": 1.43, "Al": 2.58, "O": -1.65}, "charges_of_unlike_sites_e": {"O1": -1.65, "O2": -1.68, "O3": -1.69, "O4": -1.65, "O5": -1.65, "O6": -1.58, "O7": -1.73, "O8": -1.64, "O9": -1.65, "O10": -1.65, "O11": -1.65, "O12": -1.65, "O13": -1.65, "O14": -1.65, "O15": -1.69, "O16": -1.66, "O17": -1.65, "O18": -1.65, "O19": -1.65, "O20": -1.58, "O21": -1.57, "O22": -1.65, "O23": -1.66, "O24": -1.64}, "mean_basin_volumes_Å3": {"Fe": 10.6, "Al": 3.3, "O": 12.7}}, "structure": {"cell": {"a": 5.738, "b": 5.761, "c": 14.173, "alpha": 89.38, "beta": 89.8, "gamma": 60.26}, "sites": [["Fe", "1a", 0, 0, 0], ["Fe", "1a", 0.001, 0.9976, 0.7512], ["Fe", "1a", 0.3277, 0.339, 0.0809], ["Fe", "1a", 0.6615, 0.6647, 0.4165], ["Fe", "1a", 0.6655, 0.6631, 0.6617], ["Fe", "1a", 0.9966, 0.0022, 0.3777], ["Al", "1a", 0.0015, 0.4973, 0.8738], ["Al", "1a", 0.1607, 0.1625, 0.5442], ["Al", "1a", 0.1613, 0.6684, 0.5428], ["Al", "1a", 0.3279, 0.3374, 0.3297], ["Al", "1a", 0.332, 0.8359, 0.2053], ["Al", "1a", 0.3328, 0.331, 0.7081], ["Al", "1a", 0.5014, 0.497, 0.8732], ["Al", "1a", 0.5019, 0.9967, 0.8728], ["Al", "1a", 0.6643, 0.6685, 0.0388], ["Al", "1a", 0.6662, 0.1633, 0.5433], ["Al", "1a", 0.824, 0.3433, 0.2064], ["Al", "1a", 0.8253, 0.8378, 0.2057], ["O", "1a", 0.0441, 0.4732, 0.6199], ["O", "1a", 0.1585, 0.1678, 0.2818], ["O", "1a", 0.1603, 0.6715, 0.2791], ["O", "1a", 0.1863, 0.1861, 0.7975], ["O", "1a", 0.1896, 0.6209, 0.7959], ["O", "1a", 0.3075, 0.8459, 0.4761], ["O", "1a", 0.3288, 0.3356, 0.459], ["O", "1a", 0.3357, 0.3273, 0.9419], ["O", "1a", 0.3736, 0.8088, 0.9509], ["O", "1a", 0.472, 0.0455, 0.6199], ["O", "1a", 0.4734, 0.4744, 0.619], ["O", "1a", 0.5148, 0.5281, 0.1276], ["O", "1a", 0.5172, 0.9604, 0.1256], ["O", "1a", 0.6256, 0.1872, 0.7968], ["O", "1a", 0.6608, 0.17, 0.2791], ["O", "1a", 0.661, 0.6721, 0.275], ["O", "1a", 0.6695, 0.6641, 0.8053], ["O", "1a", 0.8123, 0.3735, 0.9535], ["O", "1a", 0.8163, 0.8095, 0.9513], ["O", "1a", 0.8419, 0.31, 0.476], ["O", "1a", 0.843, 0.8488, 0.4715], ["O", "1a", 0.952, 0.5278, 0.1279], ["O", "1a", 0.9939, 0.0089, 0.1439], ["O", "1a", 0.9957, 0.9927, 0.6133]], "relaxed_in": "r²SCAN+U (U = 2.5 eV on Fe)", "starting_structure": "a calculated one from the Materials Project"}, "ground_state": {"method": "r²SCAN+U", "program": "our DFT code", "energy_above_hull_meV_per_atom": 14, "magnetic_order": "ferrimagnetic"}, "notes_on_the_results": {"notes": ["The remaining notes are on the crystal's structure and ground state.", "The crystal's structure is within 0.1 Å of space group Cm.", "The crystal's relaxation began in space group P3m1 with 42 atoms in the primitive cell, and didn't keep that symmetry.", "The crystal lies 14 meV per atom above another structure of this formula, one from the Materials Project in space group I4_1/amd.", "The lowest calculated mixture of competing phases rests on the fitted energy of Fe, with which that metal's compounds are usually off by 0.1 eV for each of its atoms, and seldom by over 0.3. Alloys and other metal-rich compounds of Fe are left out in r²SCAN+U, and one of them might lower the mixture.", "Its opposed Fe moments are equal, as in an antiferromagnet, and it counts as ferrimagnetic only because no symmetry relates their sites."]}, "run_times": {"this_property": ["Our DFT code, r²SCAN+U single point with Bader charges (42 atoms, 112 k-points, spin-polarised): 6.3 min on 16 vCPUs (Intel Xeon)."]}}